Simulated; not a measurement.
{"formula": "SrZnIn3", "space_group": "Cmcm", "property": "electric field gradients and quadrupole couplings", "method": {"name": "r²SCAN", "program": "dft", "known_error": "In our tests on 74 crystals, 83 quadrupole couplings of various elements lay typically 10% from the measured ones, and within 25% four times in five, though small ones can be far off."}, "notes": ["The gradients are for atoms at rest. Vzz is the tensor's principal value of largest size. A coupling is the size of eQVzz/h, for the isotope's tabulated quadrupole moment Q (Stone, IAEA, INDC(NDS)-0833, 2021). A site's number counts its element's sites in the structure's order.", "Spin–orbit coupling is left out, which can move the gradients at and beside In. In our tests it moved some heavy elements' by next to nothing, and Bi's in Bi₂Se₃ by over half."], "caution": "Some of these results are doubtful; see the notes after them.", "structure": {"cell": {"a": 6.548, "b": 12.079, "c": 6.567}, "sites": [["Sr", "4c", 0, 0.2457, 0.25], ["Zn", "4c", 0, 0.6351, 0.25], ["In", "4c", 0, 0.8518, 0.25], ["In", "8e", 0.2617, 0, 0]], "relaxed_in": "r²SCAN", "starting_structure": "a calculated one from the Alexandria database"}, "values": {"sites": {"Sr": {"Vzz_1e21_V_per_m2": 2.08, "asymmetry": 0.07, "isotope": "87Sr", "quadrupole_coupling_size_MHz": 15.3, "highest_NQR_line_MHz": 2.55}, "Zn": {"Vzz_1e21_V_per_m2": -2.52, "asymmetry": 0.03, "isotope": "67Zn", "quadrupole_coupling_size_MHz": 7.45, "highest_NQR_line_MHz": 2.23}, "In1": {"Vzz_1e21_V_per_m2": -7.24, "asymmetry": 0.06, "Vzz_axis": "along b (towards a neighbouring Zn)", "isotope": "115In", "quadrupole_coupling_size_MHz": 135, "highest_NQR_line_MHz": 22.5}, "In2": {"Vzz_1e21_V_per_m2": -10.0, "asymmetry": 0.08, "Vzz_axis": "at 47° to its shortest bond (to Zn)", "isotope": "115In", "quadrupole_coupling_size_MHz": 187, "highest_NQR_line_MHz": 31.2}}}, "ground_state": {"method": "r²SCAN", "program": "dft", "energy_above_hull_meV_per_atom": 0, "magnetic_order": "none"}, "notes_on_the_results": {"notes": ["By Löwdin's projections, In1's p orbital along the axis of Vzz holds 0.91 electrons, and the two across it 0.76 each on average; In2's p orbital along the axis of Vzz holds 0.93 electrons, and the two across it 0.67 each on average. These counts move charge from anions to cations, so they compare only between sites with like neighbours, and to about 0.03 electron. In our tests such counts followed large changes of a gradient, but not always those of about 10%.", "At Sr and Zn, a coarser mesh of k-points may change the gradient by up to a quarter, or by 0.04 × 10²¹ V/m² where it is small."]}, "run_times": {"this_property": ["r²SCAN single point with electric field gradients, 2 runs (10 atoms): 10 s (720 k-points) and 24 s (1,600 k-points) on 16 vCPUs (AMD EPYC).", "r²SCAN single point (10 atoms, 360 k-points): 39 s on 16 vCPUs (AMD EPYC).", "Together these used 19 vCPU-minutes."]}}